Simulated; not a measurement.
{"fragment": "RuO(tmm)", "formula": "RuC4H6O", "abbreviations": {"tmm": "trimethylenemethane, C4H6"}, "face": "Ru(10-11)", "about": "Part of a network of reactions for the thermal atomic layer deposition of Ru on itself. The slab was cut from the crystal at rev-vdW-DF2's lattice (a = 2.711, c = 4.276 Å), and is 6.5 Å thick, with its lowest 50% of atoms held. In rev-vdW-DF2 its surface energy is 10% above that of the lowest face that was tried, (0001). In rev-vdW-DF2's tests of this slab with Cl, CO and an adatom, a finer k-mesh than the energies' moved an energy of adsorption by up to 0.02 eV (1.0%), a wider cell (where the site was the same) by 0.008 eV (0.4%), and more held layers by 0.09 eV (4.8%), where the percentages are of those energies' mean size.", "method": "Plane-wave PAW DFT. rev-vdW-DF2 made the structures and vibrations, from starts that learned potentials proposed, and r²SCAN+rVV10, optB88-vdW and RPBE are single points on those structures. optB88-vdW is close kin to rev-vdW-DF2, so their agreement shows little, and RPBE has no dispersion, so it binds large fragments too weakly. A star marks what is adsorbed. Each fragment is alone in its cell on a clean face, where a film that grows is crowded and rough. Energies are electronic, with no zero-point energy unless they say so. The slab is Ru56, with its lowest 28 atoms held, in a cell of 0.93 nm² by 25 Å, with a dipole correction. Its k-mesh is 2×2 shifted for structures and 3×3 for energies, which are extrapolated from a Gaussian smearing of 0.2 eV. Each energy had a search for lower electronic states. rev-vdW-DF2's also tested for a magnet, and the other methods have spin only where it found one. Free molecules and solids were relaxed in rev-vdW-DF2 too, in cells and meshes of their own, and each method has one cutoff for them and the slab. Atoms count as bonded within 1.22 times the sum of their covalent radii plus 0.1 Å, and hollows of different stacking aren't told apart. Wavenumbers are with the slab held still, so by the reduced mass the stretch of a bond to one of its atoms is too low, by up to about half where that atom is much the lighter.", "search": "The learned potential PET-MAD relaxed 112 starts, which were made by docking it at random sites. It then tried 96 changes to the lowest. Another learned potential relaxed 144 more starts. DFT relaxed 6 of the proposed structures. Its state came from none of those searches' starts, but from a second search or a saddle's descent.", "known_errors": ["Against 9 binding energies of H, O and small molecules on Ru, Rh and Ir, derived from measurements, the mean absolute error was 0.33 eV (29% of the mean size) in rev-vdW-DF2, 0.49 (43%) in r²SCAN+rVV10, 0.33 (29%) in optB88-vdW and 0.29 (25%) in RPBE. In rev-vdW-DF2, all of them were too strong. RPBE's error is mostly that of NH₃ and two alkanes, which it binds too weakly or not at all. In rev-vdW-DF2, 7 differences between them of over 0.2 eV (0.61 on average) were 25% off, and 100% had the right sign. So rev-vdW-DF2 missed our pass mark (0.2 eV and 25%, with differences under 50% off and 85% right in sign). Trends between faces are barely tested. No measured case had a halogen, a precursor or a large ligand, or was on Mo or a compound.", "In all 26 whole reactions that were checked against tabulated enthalpies (of metal halides, carbonyls and RuO₄), all four methods put the way from the gaseous precursor to the film too far uphill, by a mean 1.6 to 1.9 eV a molecule (47% to 57% of the mean size). Their spread doesn't show this error, and how it's shared among the steps is unknown.", "A random 75 early fragments were searched again, about three times as hard and from another seed. In rev-vdW-DF2 that found a state over 0.1 eV lower (3% of a mean formation energy) in 6 of them, by at most 0.8 eV. The larger ones among them had had about 50 to 65 starts on PET-MAD, where later ones have 112."], "first_starts_that_became_something_else_on_PET-MAD": {"Ru(tmm)* + O*": 1, "RuHO(CH2C(CH)CH2)*": 1}, "formation_energy_eV": {"reaction": "Ru(solid) + 4 CH4(g) + H2O(g) → RuO(tmm)* + 6 H2(g)", "rev-vdW-DF2": 2.32, "r²SCAN+rVV10": 2.45, "optB88-vdW": 2.32, "RPBE": 4.33, "range": "2.01 eV, 70% of their mean size (0.13 eV without RPBE)", "signs": "agree"}, "in_rev-vdW-DF2": {"bonded": "Ru to 4 Ru; C to 1 Ru; C to 2 Ru (×2); O to 2 Ru", "bonds_to_the_slab_Å": {"Ru1–Ru(s)": [2.47, 2.48, 2.62, 2.62], "C5–Ru(s)": [2.13], "C6–Ru(s)": [2.21, 2.49], "C9–Ru(s)": [2.22, 2.46], "O12–Ru(s)": [2.04, 2.04]}, "own_bonds_Å": {"Ru1–C2": 2.08, "C2–C5": 1.48, "C5–C6": 1.46, "C5–C9": 1.46, "Ru1–O12": 1.98}, "bader_charge_e": -1.0, "bader_charges_e": {"Ru1": 0.4, "C2": -0.2, "C5": -0.06, "C6": -0.21, "C9": -0.22, "O12": -0.88}, "work_function_eV": {"clean": 5.2, "with_it": 4.45}, "d_band_centre_of_the_bonded_atoms_when_clean_eV": -1.38, "largest_move_of_a_slab_atom_Å": 0.14, "wavenumbers_cm-1": "92 95 132 173 179 196 311 329 355 366 394 403 457 535 570 573 702 703 811 904 926 971 988 1008 1017 1266 1287 1359 1365 1372 2793 2795 2885 2945 3014 3016", "poses_and_their_eV_above_it_on_the_structures_mesh": [["Ru to 4 Ru; C to 1 Ru; C to 2 Ru (×2); O to 2 Ru", 0.0], ["Ru to 5 Ru; C to 1 Ru (×3); O to 2 Ru", 0.11], ["Ru to 4 Ru; C to 2 Ru; H to 1 Ru; C to 1 Ru (×2); O to 2 Ru", 0.12], ["Ru to 4 Ru; C to 1 Ru (×2); O to 2 Ru", 0.56], ["Ru to 4 Ru; C to 1 Ru (×2); H to 1 Ru; O to 2 Ru", 0.8]], "structure_Å": "Ru1 0.00 0.00 1.55; C2 1.64 0.00 2.83; H3 1.46 -0.91 3.43; H4 1.44 0.90 3.44; C5 2.99 0.01 2.24; C6 3.72 -1.21 1.93; H7 4.80 -1.23 2.14; H8 3.21 -2.15 2.22; C9 3.70 1.24 1.92; H10 4.77 1.28 2.14; H11 3.16 2.18 2.22; O12 -1.98 0.00 1.58; Ru(s) 0.96 1.39 -0.25; Ru(s) 0.96 -1.39 -0.25; Ru(s) -1.69 1.40 0.12; Ru(s) -1.69 -1.39 0.12; Ru(s) 3.27 0.00 0.13; Ru(s) 3.22 -2.73 0.02; Ru(s) 3.22 2.73 0.03"}, "run_times": ["a search for a fragment's poses with the learned potential PET-MAD (68 atoms): 741 s on 16 vCPUs (Intel Xeon).", "relaxations with a learned potential, and not DFT (68 atoms): 38 s on one shared H100.", "rev-vdW-DF2 relaxation of a slab, 7 runs (56 to 68 atoms): 27 to 291 s each on 16 vCPUs (AMD EPYC, Intel Xeon).", "rev-vdW-DF2 single point on a slab, with a search for lower electronic states, 3 runs (56 to 68 atoms): 19 to 386 s each on 16 vCPUs (AMD EPYC, Intel Xeon).", "r²SCAN+rVV10 single point on a slab, with a search for lower electronic states, 2 runs (56 to 68 atoms): 107 to 188 s each on 16 vCPUs (AMD EPYC, Intel Xeon).", "optB88-vdW single point on a slab, with a search for lower electronic states, 2 runs (56 to 68 atoms): 43 to 68 s each on 16 vCPUs (AMD EPYC, Intel Xeon).", "RPBE single point on a slab, with a search for lower electronic states, 2 runs (56 to 68 atoms): 29 to 42 s each on 16 vCPUs (AMD EPYC).", "rev-vdW-DF2 force constants of an adsorbate by finite differences in the DFT code, 2 runs (68 atoms): 472 to 638 s each on 16 vCPUs (AMD EPYC, Intel Xeon)."]}